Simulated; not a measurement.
{"formula": "ZrRhGe", "space_group": "P-62m", "property": "electric field gradients and quadrupole couplings", "method": {"name": "r²SCAN", "program": "dft", "known_error": "In our tests on 74 crystals, 83 quadrupole couplings of various elements lay typically 10% from the measured ones, and within 25% four times in five, though small ones can be far off."}, "notes": ["The gradients are for atoms at rest. Vzz is the tensor's principal value of largest size. A coupling is the size of eQVzz/h, for the isotope's tabulated quadrupole moment Q (Stone, IAEA, INDC(NDS)-0833, 2021). A site's number counts its element's sites in the structure's order."], "caution": "Some of these results are doubtful; see the notes after them.", "structure": {"cell": {"a": 6.999, "c": 3.596}, "sites": [["Zr", "3f", 0.3956, 0, 0], ["Rh", "1a", 0, 0, 0], ["Rh", "2d", "1/3", "2/3", 0.5], ["Ge", "3g", 0.7356, 0, 0.5]], "relaxed_in": "r²SCAN", "starting_structure": "a calculated one from the Open Quantum Materials Database"}, "values": {"sites": {"Zr": {"Vzz_1e21_V_per_m2": -3.39, "asymmetry": 0.53, "isotope": "91Zr", "quadrupole_coupling_size_MHz": 14.4, "highest_NQR_line_MHz": 4.12}, "Rh1": {"Vzz_1e21_V_per_m2": 4.83, "asymmetry": 0.0}, "Rh2": {"Vzz_1e21_V_per_m2": 13.4, "asymmetry": 0.0}, "Ge": {"Vzz_1e21_V_per_m2": 3.27, "asymmetry": 0.68, "Vzz_axis": "at right angles to c", "isotope": "73Ge", "quadrupole_coupling_size_MHz": 15.5, "highest_NQR_line_MHz": 2.49}}}, "ground_state": {"method": "r²SCAN", "program": "dft", "energy_above_hull_meV_per_atom": 89, "magnetic_order": "none"}, "notes_on_the_results": {"notes": ["By Löwdin's projections, Ge's p orbital along the axis of Vzz holds 0.97 electrons, and the two across it 1.06 each on average. These counts move charge from anions to cations, so they compare only between sites with like neighbours, and to about 0.03 electron. In our tests an imbalance of under 0.2 electron followed the gradient poorly.", "At Zr, Rh1 and Rh2, a coarser mesh of k-points may change the gradient by up to a quarter, or by 0.04 × 10²¹ V/m² where it is small.", "The remaining notes are on the crystal's structure and ground state.", "The crystal lies 89 meV per atom above another structure of this formula, one from the Materials Project in space group Pnma."]}, "run_times": {"this_property": ["r²SCAN single point with electric field gradients (9 atoms, 3,312 k-points): 33 s on 16 vCPUs (Intel Xeon).", "r²SCAN single point with electric field gradients (9 atoms, 1,458 k-points): 58 s on 4 vCPUs (Intel Xeon).", "r²SCAN single point (9 atoms, 686 k-points): 56 s on 4 vCPUs (Intel Xeon).", "Together these used 16 vCPU-minutes."]}}